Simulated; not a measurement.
{"formula": "Mn5CrO8", "space_group": "C2/m", "property": "dielectric response", "method": {"name": "r²SCAN+U (U = 1.7 eV on Mn and 1 eV on Cr) finite displacements for the vibrations and the Born charges, by forces and Berry phases, and HSE06 perturbation theory for the electronic permittivity, at 0 K, in its magnetic order and averaged over that order's domains", "program": "dft", "known_error": "In our tests of this method on magnetic insulators in which HSE06 gave a value, most of them with a U, the electronic permittivity was typically 5% from the measured one (12 crystals, whose mean errors reached 10%), and the static one typically 7% (15, many measured at room temperature, whose mean errors reached 21%)."}, "notes": ["Perturbation theory here doesn't take r²SCAN with spin, so the electronic permittivity is HSE06's, on the same structure.", "The indices and the reflectance, at normal incidence, hold well below the gap and above the vibrations, and the polarisability is by Clausius and Mossotti's relation. A single permittivity is a mean over directions, and the single index and the reflectance follow from the mean electronic permittivity. The principal indices are listed lowest first, and the birefringence is their spread.", "Tensors have x along a and y in the plane of a and b, and a Born tensor is that of the atom at its site's listed position, with a row for each direction of the field. An element's sites are numbered in the structure's order.", "The listed frequencies are harmonic, at Γ and transverse, with each degenerate set given once. Stability away from Γ wasn't calculated.", "The remaining notes are on the crystal's structure and ground state.", "In our tests on oxides, the gap in r²SCAN with a U missed measured ones by 0.5 eV on average, and was about as often too wide as too narrow.", "r²SCAN+U can choose the wrong magnetic order, or give one to a crystal that really has none."], "caution": "Some of these results are doubtful; see the notes after them.", "values": {"static_permittivity": 10.7, "electronic_permittivity": 4.74, "ionic_permittivity": 5.98, "refractive_index": 2.18, "principal_refractive_indices": [2.023, 2.234, 2.269], "birefringence": 0.246, "reflectance_below_the_gap": 0.137, "electronic_polarisability_Å3_per_formula_unit": 20.6, "static_permittivity_tensor": [[10.5, 0, 0.1], [0, 10.7, 0], [0.1, 0, 10.9]], "electronic_permittivity_tensor": [[4.45, 0, -0.44], [0, 5.15, 0], [-0.44, 0, 4.63]], "born_charges_e": [{"site": "Mn1", "mean": 2.93, "tensor": [[2.38, 0, -0.81], [0, 2.31, 0], [-0.46, 0, 4.1]]}, {"site": "Mn2", "mean": 3.04, "tensor": [[2.46, 0.47, 0.11], [0.5, 4.44, 0.64], [0.33, 0.4, 2.22]]}, {"site": "Mn3", "mean": 2.32, "tensor": [[2.26, 0, 0], [0, 2.39, 0], [-0.07, 0, 2.31]]}, {"site": "Cr", "mean": 2.93, "tensor": [[3.59, 0, -0.67], [0, 1.96, 0], [-0.98, 0, 3.24]]}, {"site": "O1", "mean": -1.99, "tensor": [[-2.02, 0, -0.12], [0, -2.14, 0], [-0.16, 0, -1.81]]}, {"site": "O2", "mean": -2.09, "tensor": [[-1.8, 0, 0.18], [0, -2.65, 0], [0.2, 0, -1.83]]}, {"site": "O3", "mean": -2.1, "tensor": [[-1.94, 0.14, 0.28], [0.2, -2.09, 0.01], [0.21, 0.13, -2.28]]}], "infrared_active_frequencies_cm-1": [140, 147, 172, 175, 195, 212, 224, 268, 277, 285, 343, 375, 381, 386, 430, 448, 456, 478, 478, 505, 561, 588, 591, 629], "permittivity_that_each_adds": [0.0, 0.26, 0.09, 0.11, 0.05, 0.0, 0.05, 0.22, 1.15, 0.11, 0.44, 0.23, 0.19, 0.09, 0.24, 0.09, 0.44, 0.63, 0.67, 0.36, 0.08, 0.27, 0.19, 0.02], "other_optical_frequencies_cm-1": [172, 178, 185, 241, 303, 327, 349, 407, 432, 459, 499, 557, 558, 595, 642], "highest_polar_longitudinal_frequency_cm-1": 703}, "structure": {"cell": {"a": 10.77, "b": 5.831, "c": 5.86, "beta": 122.26}, "sites": [["Mn", "2a", 0, 0, 0], ["Mn", "4f", 0.25, 0.25, 0.5], ["Mn", "4i", 0.3718, 0, 0.1162], ["Cr", "2c", 0, 0, 0.5], ["O", "4i", 0.2238, 0, 0.6999], ["O", "4i", 0.2486, 0, 0.2841], ["O", "8j", 0.0056, 0.2236, 0.2495]], "relaxed_in": "r²SCAN+U (U = 1.7 eV on Mn and 1 eV on Cr)", "starting_structure": "a calculated one from the Materials Project"}, "ground_state": {"method": "r²SCAN+U", "program": "dft", "energy_above_hull_meV_per_atom": 12, "magnetic_order": "antiferromagnetic", "kind_of_order_is_decided_in_this_method": false}, "notes_on_the_results": {"notes": ["Of the 5.98 that the ions add to the mean permittivity, 1.15 comes from the vibration at 277 cm⁻¹ (kinetic energy 52% O and 42% Mn), 0.67 from that at 478 cm⁻¹ (71% O and 27% Mn) and 0.63 from that at 478 cm⁻¹ (78% O and 22% Mn). The lowest vibration that adds 0.1 or more is at 147 cm⁻¹ (62% Mn, 21% O and 17% Cr), and adds 0.26. The polar vibrations' mean frequency, weighted by what each adds and taken over inverse squares, is 316 cm⁻¹.", "The lowest optical vibration's kinetic energy is 80% Mn and 15% O, and the highest one's 100% O.", "Where the gap without exact exchange is narrow or closed, as it is here, HSE06's electronic permittivity can be far off.", "The structure's symmetry forbids piezoelectricity.", "For comparison, the crystal was relaxed again and calculated wholly in PBEsol, with a U of 2.8 eV on Cr and 3.9 eV on Mn. Its volume there is 0.1% larger. Its gap on the k-mesh is then 1.11 eV. That gives a mean electronic permittivity of 5.73 and a static one of 11.5, with the lowest vibration at 136 cm⁻¹. That relaxation, and any run in PBEsol with phonons or Berry phases, count in this record's times, but not in its values.", "The remaining notes are on the crystal's structure and ground state.", "The magnetic order is undecided, since the lowest states are too close to rank with confidence.", "The gap depends on the order: in r²SCAN+U and on the same k-points, another state, with a net moment of 1.0 μB per formula unit, has a gap that is 0.16 eV narrower."]}, "run_times": {"this_property": ["r²SCAN+U finite-difference Γ-point phonons with their ground state (28 atoms, 72 k-points, spin-polarised): 19 min on 16 vCPUs (AMD EPYC).", "r²SCAN+U single point with Berry-phase polarisation, 43 runs (28 atoms, 196 k-points, spin-polarised): 51 s to 2.5 min each on 16 vCPUs (AMD EPYC), summing to 81 min.", "HSE06 single point (28 atoms, 24 k-points, spin-polarised): 8.8 min on 16 vCPUs (AMD EPYC).", "HSE06 DFPT permittivity and Born charges with their ground state (28 atoms, 24 k-points, further k-points of its own for the field's response, spin-polarised): 6.9 min on 32 vCPUs (AMD EPYC).", "PBEsol+U single point, 2 runs (28 atoms, 36 k-points, spin-polarised): 24 to 45 s each on 4 vCPUs (AMD EPYC).", "PBEsol+U single point (28 atoms, 140 k-points, spin-polarised): 31 s on 16 vCPUs (AMD EPYC).", "PBEsol+U search for the lowest filling of the orbitals (28 atoms, 8 k-points, spin-polarised, light settings): 13 s on 4 vCPUs (AMD EPYC).", "PBEsol+U relaxation (28 atoms, 36 k-points, spin-polarised, 5 steps): 21 s on 16 vCPUs (AMD EPYC).", "PBEsol+U single point with band energies, 3 runs (28 atoms, 140 k-points, spin-polarised): from 30 s (bands at 10 k-points) to 50 s (bands at 77 k-points) on 16 vCPUs (AMD EPYC), summing to 2.1 min.", "PBEsol+U DFPT Γ-point phonons, permittivity and Born charges with their ground state (28 atoms, 72 k-points, further k-points of its own for the field's response, spin-polarised): 5.9 min on 16 vCPUs (AMD EPYC).", "Together these used 35 vCPU-hours."]}}